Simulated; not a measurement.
{"formula": "Bi12SnO20", "space_group": "I23", "property": "point defect", "of": {"defect": "Zr on Bi's site"}, "method": {"name": "r²SCAN supercell at one k-point, searched from several starting structures in PBEsol, corrected for its size, and set against HSE06's band edges", "program": "VASP 6.6.1, with our DFT code for the band edges and the permittivity, and pydefect 0.10.1 for the correction", "known_error": "Twenty donors' levels were 0.15 eV from measured ones on average, but the seven deeper than 0.1 eV were 0.4 off and the worst 1.4; formation energies were 0.5 eV off for Schottky and Frenkel pairs, nearly all in halides, and a like calculation of neutral oxygen vacancies was 0.8 eV off."}, "notes": ["Charges from +1 to −1 were calculated, in a supercell of 66 atoms whose images lie 10.3 Å apart. There, at one mean-value k-point, away from Γ, VASP relaxed ten defect structures with PBEsol, and then, with r²SCAN, the best at each charge that the defect held. A relaxation stops, often at its first step in the second functional, once it is predicted to gain under 4 meV more in the first or 8 meV in the second, and that gain is counted. One that runs out of steps may have up to 50 meV left. The size correction (after Kumagai and Oba) uses a static permittivity of 39.", "Where Zr has a partly filled d or f shell, its levels are less sure, since r²SCAN misplaces such a shell.", "Places off the site weren't searched at a charge of +1, and so small an ion may lie lower at one. Only the nearest neighbours are listed, so longer bonds may be left out. In such a compound of Bi, HSE06's gap may be too wide as well as too narrow, and the levels' depths err with it. The edges' error also passes into the formation energies of charged states, and of those with a shallow or localised carrier.", "The remaining notes are on the crystal's structure and ground state.", "With spin–orbit coupling a gap in r²SCAN is usually too narrow, so it needn't be nearer the real one than the gap without."], "caution": "Some of these results are doubtful; see the notes after them.", "structure": {"cell": {"a": 10.26}, "sites": [["Bi", "24f", 0.0153, 0.1767, 0.3198], ["Sn", "2a", 0, 0, 0], ["O", "8c", 0.1888, 0.1888, 0.1888], ["O", "8c", 0.3894, 0.3894, 0.3894], ["O", "24f", 0.0119, 0.3661, 0.7455]], "relaxed_in": "r²SCAN", "starting_structure": "a calculated one from the Materials Cloud three-dimensional crystals database, as copied in the data set Massive Atomic Diversity"}, "values": {"host_band_gap_eV": 3.52, "stable_charges": [1, -1], "transition_levels": [{"charges": "+1/-1", "above_valence_band_eV": 2.63, "below_conduction_band_eV": 0.88}], "formation_energy_with_fermi_level_at_valence_band_top_eV": {"+1": -0.8, "-1": 4.47}, "formation_energy_with_fermi_level_in_mid_gap_eV": 0.96, "growth_for_these_energies": {"favours_the_defect": "most", "chemical_potentials_from_elements_at_0_K_eV": {"Zr": -6.95, "Bi": 0.0}, "in_equilibrium_with": ["the phases into which the crystal would decompose, in its place", "elemental Bi", "solid Bi₂Sn₂O₇ from OQMD", "solid ZrO₂ from the Materials Project"]}}, "ground_state": {"method": "r²SCAN", "program": "our DFT code", "energy_above_hull_meV_per_atom": 16, "magnetic_order": "none"}, "notes_on_the_results": {"notes": ["Aligned by the mean electrostatic potential, HSE06's valence-band top lies 0.50 eV below r²SCAN's, and its conduction-band bottom 0.20 eV above r²SCAN's, whose gap is 2.82 eV with the supercell's settings. These values leave out spin–orbit coupling, which narrows the ground state's gap by 0.28 eV. Unless it is said below, a deep level stays put while those edges move, so its depth changes by that edge's shift.", "The level (+1/−1) takes more than one electron at once (negative U), and there the charge 0 lies 0.25 eV higher with its electron self-trapped (and its self-interaction taken out).", "At a charge of +1, it has 5 O at 1.91 to 2.21 Å, where Bi had 3 O at 2.07 to 2.23 Å. At a charge of −1, it has 5 O at 1.93 to 2.24 Å, where Bi had 3 O at 2.07 to 2.23 Å, and lies 0.3 Å off the site, and one O atom has moved 1.8 Å off its site.", "These energies put the crystal 16 meV per atom above its competing phases of other formulas, which is within the functional's error, so it is taken as level with them, which narrows the chemical potentials' range or fixes them.", "The following capture's numbers are only for information, and aren't settled, since one of its two states is never stable. At a charge of 0 the defect can capture a hole from the valence-band top, which frees 2.88 eV. The atoms then move, by 5.9 amu^½ Å in mass-weighted distance, and give 1.34 eV to phonons, so the emission peaks at 1.54 eV. Of that relaxation, 0.24 eV is the correction for the cell's size, mostly for the ions' polarisation beyond it. The motion and its forces are only those within the cell. By the forces that set off that motion, the phonons' mean energy is 45 meV, and so the Huang–Rhys factor is 30. That makes the band 0.58 eV wide at half its height in the cold, and 0.69 eV at 300 K. The two states' parabolas cross 0.44 eV up, which is the classical barrier to capture without light. Any error in HSE06's gap passes into these energies. This capture is at the level (+1/0), 2.88 eV above the valence-band top and 0.63 eV below the conduction-band bottom. That isn't among the levels above, since the state at a charge of 0 misses being stable by 0.25 eV where it comes nearest. In that state the electron traps itself. 31% of its orbital is on one Sn, with 40% in all on three O nearby. The Sn's 4 bonds to O, of 1.97 to 1.99 Å, lengthen by between 0.05 and 0.18 Å. The Sn moves 0.31 Å relative to those neighbours.", "With the Fermi level at the valence-band top, the formation energy is 2.08 eV at a charge of 0. By these runs that charge is never stable.", "O₂ is taken as no richer than at 1000 K and 1 bar, and all else is at 0 K. With the Fermi level less than 0.80 eV above the valence-band top its energy is below zero, so it would form until it had pushed the Fermi level back.", "The remaining notes are on the crystal's structure and ground state.", "The ground state's band edges weren't searched for again with spin–orbit coupling, so its gap with that may be too wide.", "Without spin–orbit coupling, a wide gap in r²SCAN of an oxide of Bi is typically within about 10% of the measured edge of absorption."]}, "run_times": {"this_property": ["Our DFT code, r²SCAN single point (33 atoms, 5×5×5 k-mesh): 16 s on 16 vCPUs (AMD EPYC).", "Our DFT code, HSE06 single point with band energies (33 atoms, 3×3×3 k-mesh, bands at 1 k-point): 96 s on 16 vCPUs (AMD EPYC).", "Our DFT code, r²SCAN single point with band energies (33 atoms, 32 k-points, bands at 4 k-points): 24 s on 4 vCPUs (AMD EPYC).", "Our DFT code, r²SCAN DFPT Γ-point phonons, permittivity and Born charges with their ground state (33 atoms, 3×3×3 k-mesh, further k-points of its own for the field's response): 2.4 min on 16 vCPUs (AMD EPYC).", "pydefect, finite-size charge corrections, 16 runs: 2 to 4 s each on 4 vCPUs, summing to 42 s.", "Its runs, timed or not, include those on the perfect crystal, and any on an element, but not those behind its hull of competing phases."]}}